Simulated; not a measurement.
{"formula": "MgHg2Cd2Se5", "space_group": "I-4m2", "property": "electronic permittivity and Born charges", "method": {"name": "HSE06 perturbation theory, with the ions held, on the structure from r²SCAN+rVV10", "program": "dft", "known_error": "In our tests of HSE06 on 19 crystals without moments, the electronic permittivity was typically 2% from the measured one, and at worst 35% too low."}, "notes": ["The structure's stability wasn't tested in HSE06.", "The values leave out spin–orbit coupling.", "The remaining notes are on the crystal's structure and ground state.", "Without spin–orbit coupling, a narrow gap in r²SCAN+rVV10 of a compound of Sb, Te, Hg or Tl can be too wide as well as too narrow."], "caution": "Some of these results are doubtful; see the notes after them.", "structure": {"cell": {"a": 4.307, "c": 30.347}, "sites": [["Mg", "2a", 0, 0, 0], ["Hg", "4e", 0, 0, 0.1987], ["Cd", "4e", 0, 0, 0.403], ["Se", "2c", 0, 0.5, 0.25], ["Se", "4f", 0, 0.5, 0.0463], ["Se", "4f", 0, 0.5, 0.6473]], "relaxed_in": "r²SCAN+rVV10", "starting_structure": "a calculated one, made by putting other elements into a structure from the Materials Project or the Crystallography Open Database and relaxing it with the learned potential PET-OMat"}, "values": {"electronic_permittivity": null, "refractive_index": null, "principal_refractive_indices": null, "birefringence": null, "reflectance_below_the_gap": null, "electronic_polarisability_Å3_per_formula_unit": null, "electronic_permittivity_tensor": null, "born_charges_e": null}, "ground_state": {"method": "r²SCAN+rVV10", "program": "dft", "energy_above_hull_meV_per_atom": 19, "magnetic_order": "none"}, "notes_on_the_results": {"notes": ["The numbers that follow are only as calculated, and are too unsure to count as results. The response to a field didn't converge with the k-points of our usual mesh, and no finer one was run.", "Electronic permittivity ε∞, with the ions held: 6.73 in the plane of a and b and 6.29 along c, with a mean of 6.59. Well below the gap and above the vibrations, the mean gives a refractive index of 2.566, and the birefringence is 0.087, with the lower index for a field along c.", "Born charges in e, as means over directions: Mg +2.09 (principal values +1.88, +1.88 and +2.52), Hg +2.72 (principal values +2.25, +2.92 and +3.00), Cd +2.29, Se1 −2.57 (principal values −2.81, −2.81 and −2.11), Se2 −2.31 (principal values −2.58, −2.33 and −2.02), Se3 −2.47 (principal values −2.80, −2.31 and −2.29).", "Where the gap without exact exchange is narrow or closed, as it is here, HSE06's electronic permittivity can be far off."]}, "run_times": {"this_property": ["HSE06 single point (10 atoms, 25 k-points): 45 s on 16 vCPUs (AMD EPYC).", "HSE06 DFPT permittivity and Born charges with their ground state (10 atoms, 25 k-points): 12 min on 16 vCPUs (AMD EPYC).", "Together these used 3.5 vCPU-hours."]}}